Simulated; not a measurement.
{"formula": "Cu3PSe4", "space_group": "Pmn2_1", "property": "point defect", "of": {"defect": "Mg on Cu's site", "site": ["Cu", "2a", 0, 0.1539, 0]}, "method": {"name": "r²SCAN supercell at one k-point, searched from several starting structures in PBEsol, corrected for its size, and set against HSE06's band edges", "program": "VASP 6.6.1, with our DFT code for the band edges and the permittivity, and pydefect 0.10.1 for the correction", "known_error": "Twenty donors' levels were 0.15 eV from measured ones on average, but the seven deeper than 0.1 eV were 0.4 off and the worst 1.4; formation energies were 0.5 eV off for Schottky and Frenkel pairs, nearly all in halides, and a like calculation of neutral oxygen vacancies was 0.8 eV off."}, "notes": ["Charges from +1 to −1 were calculated, in a supercell of 64 atoms whose images lie 12.0 Å apart. There, at one mean-value k-point, away from Γ, VASP relaxed eight defect structures with PBEsol, and then, with r²SCAN, the best at each charge that the defect held. A relaxation stops, often at its first step in the second functional, once it is predicted to gain under 4 meV more in the first or 8 meV in the second, and that gain is counted. One that runs out of steps may have up to 50 meV left. The size correction (after Kumagai and Oba) uses a static permittivity of 12.3 to 13.1 by axis, from our DFT code's perturbation theory with r²SCAN. That functional gives this crystal a direct gap of only 0.34 eV, so the permittivity is a rough one, from a coarse k-mesh that avoids the points of high symmetry. Of two sites it is on the one that is lowest at a charge of +1, by 0.10 eV in PBEsol. Its other charges were started only there, and on another site its levels may differ.", "Only the nearest neighbours are listed, so longer bonds may be left out.", "The remaining notes are on the crystal's structure and ground state.", "r²SCAN puts Cu's and Ag's filled d levels too high, so such a compound's gap is typically 0.6 to 1.1 eV too narrow, and can close."], "caution": "Some of these results are doubtful; see the notes after them.", "values": {"host_band_gap_eV": 1.06, "stable_charges": [1, 0], "further_charges_may_be_stable": true, "transition_levels": [{"charges": "+1/0", "above_valence_band_eV": null, "below_conduction_band_eV": null}], "formation_energy_with_fermi_level_at_valence_band_top_eV": {"+1": 0.52, "0": null}, "formation_energy_with_fermi_level_in_mid_gap_eV": 1.05, "growth_for_these_energies": {"favours_the_defect": "most", "chemical_potentials_from_elements_at_0_K_eV": {"Mg": -2.73, "Cu": -0.15}, "in_equilibrium_with": ["solid CuSe from our own calculations", "solid CuP₂ from the Materials Project", "solid Mg₂P₂Se₆ from the Materials Project"]}}, "structure": {"cell": {"a": 7.675, "b": 6.668, "c": 6.377}, "sites": [["Cu", "2a", 0, 0.1539, 0], ["Cu", "4b", 0.2465, 0.3242, 0.4897], ["P", "2a", 0, 0.8275, 0.4989], ["Se", "2a", 0, 0.1453, 0.623], ["Se", "2a", 0, 0.8214, 0.1423], ["Se", "4b", 0.2427, 0.6639, 0.6168]], "relaxed_in": "r²SCAN", "starting_structure": "a measured one from the Crystallography Open Database"}, "ground_state": {"method": "r²SCAN", "program": "our DFT code", "energy_above_hull_meV_per_atom": 0, "magnetic_order": "none"}, "notes_on_the_results": {"notes": ["Aligned by the mean electrostatic potential, HSE06's valence-band top lies 0.53 eV below r²SCAN's, and its conduction-band bottom 0.20 eV above r²SCAN's, whose gap is 0.34 eV with the supercell's settings. Unless it is said below, a deep level stays put while those edges move, so its depth changes by that edge's shift.", "The level (+1/0) isn't settled: at a charge of 0, not every starting structure settled in the search for a distortion that traps its electron. It isn't known whether the defect can turn negative.", "At a charge of +1, it has 4 Se at 2.52 to 2.57 Å, where Cu had 4 Se at 2.40 to 2.44 Å.", "These further numbers aren't settled. With a calculated band mass of 0.13 free-electron masses, a hydrogen-like model would bind the electron at a charge of 0 by roughly 0.011 eV.", "These numbers aren't settled, and are only for information. With the Fermi level at the valence-band top, the formation energy came out at 1.57 eV or less at a charge of 0. A bound isn't a run's energy, but that of the next charge with a weakly bound carrier added."]}, "run_times": {"this_property": ["Our DFT code, r²SCAN single point (16 atoms, 36 k-points): 10 s on 4 vCPUs (AMD EPYC).", "Our DFT code, HSE06 single point with band energies (16 atoms, 54 k-points, bands at 3 k-points): 4.8 min on 16 vCPUs (AMD EPYC).", "Our DFT code, r²SCAN single point with band energies (16 atoms, 64 k-points, bands at 4 k-points): 28 s on 4 vCPUs (AMD EPYC).", "Our DFT code, r²SCAN DFPT permittivity and Born charges with their ground state (16 atoms, 36 k-points): 5.7 min on 16 vCPUs (AMD EPYC).", "Our DFT code, r²SCAN DFPT Γ-point phonons with their ground state (16 atoms, 36 k-points): 51 min on 16 vCPUs (AMD EPYC).", "pydefect, finite-size charge corrections, 7 runs: 2 s each on 4 vCPUs (AMD EPYC), summing to 14 s.", "Its runs, timed or not, include those on the perfect crystal, and any on an element, but not those behind its hull of competing phases."]}}